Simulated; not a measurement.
{"material": "amorphous SiO₂/largely crystalline HfO₂ with an oxide layer of La", "family": "dipole layers between amorphous silica and largely crystalline hafnia", "design": {"dopant": "La", "codopant": null, "share": 50}, "added_cations_1e14_per_cm2": {"La": 7.26}, "method": "Learned potentials made this structure. NEP89 quenched the two films, and PET-MAD relaxed them, and then, with every mass set to 25 u, melted the middle of the stack at 5000 K, held it at 3200 K for 4.5 ps, cooled it to 1400 K in 9 ps and then to 100 K, and relaxed it. r²SCAN at 500 eV (PAW, Γ point, dipole correction) then relaxed it for up to 12 steps, towards 0.12 eV/Å. Atoms tagged 0 stayed where the potentials put them, and those tagged 2 moved as one body. The undoped stacks' and crystalline oxides' values were calculated beforehand in the DFT code, with the same PAW files. A threshold shift is the vacuum step of a blank, which is the same stack with a layer of HfO₂, less this stack's.", "check_against_measurements": "This method missed its check: for six elements, differences between mean shifts were 0.32 V off, where 0.25 was allowed and predicting no change gives 0.44. That supports a large change's direction, and not its size. The other quantities are unchecked.", "limits": "There is no silicon channel, gate metal or fixed charge, and the layer was put at the interface by hand. The potentials have no explicit long-range electrostatics. PET-MAD's energies favour large dipoles more than r²SCAN's do, so it probably exaggerates differences between layers. The slab's free faces can set its gap. The melt's height is fixed by an assumed volume for each oxide, which the added thickness mostly repeats.", "note": "This is one small glass. Its step scatters from glass to glass by 0.6 to 1.2 V, depending on the layer, so only the mean of many is a prediction. A state's shares are as the DFT code divides it among the atoms, and another division would give other shares.", "zero_of_the_shifts": "The blank only adds HfO₂ to HfO₂, which should shift nothing, yet its vacuum step lies 0.26 ± 0.05 V from that of the stack with no layer, for an unknown cause. So the zero of these shifts is unsure by about that much, and those from the blank were mostly more negative than the measured ones.", "threshold_shift_of_all_cells_V": {"mean": -0.573, "standard_error": 0.06, "cells": 127, "mean_from_the_stack_with_no_layer": -0.309}, "r2SCAN": {"vacuum_step_hafnia_less_silica_eV": -0.529, "slab_gap_eV": 4.063, "highest_filled_state_shares": {"Si": 0.0, "O": 0.95, "Hf": 0.04, "La": 0.0}, "lowest_empty_state_shares": {"Si": 0.04, "O": 0.43, "Hf": 0.11, "La": 0.42}, "threshold_shift_V": -1.445, "largest_force_left_eV_per_angstrom": 0.063, "dopants": {"La": {"effective_coordination_number": 5.33, "oxygen_bond_angstrom": 2.413, "share_of_its_oxygens_on_Si": 0.59, "share_of_its_oxygens_on_Hf": 0.45}}, "Si_O_Si_bridges": 39, "oxygens_on_one_Si": 18, "O_O_bonds": 0}, "structure_from_the_learned_potentials": {"cell_angstrom": [10.5, 10.5, 30.0], "elements": "Si Si O O O Si O Si Si O O Si O O Si O O O O O O Si O O Si Si Si Si O O O Si O O O O Si O Si O O O O O Si O O O Si O O Si O Si O O Si O O O Si O Si O O O O O Si O Si O O O O Hf O Hf O Hf O O Hf O Hf Hf O O Hf O O O Hf O Hf O Hf O O O Hf O Hf O Hf Hf O Hf O O O O O O O O O O O O Hf O O O O Hf Hf O O Hf O O O Hf Hf Hf O Hf O O Hf O O O La La O La O O O O O O La La O O La O O La O La", "tags": "01101100010001111011011010111101100111011111110010010011101000001100010021211111222212222112121221111122111221211121212122121212122221222111221111111111111111111111", "positions_angstrom": [[5.265, 9.789, 6.51], [7.677, 5.658, 9.563], [0.27, 5.199, 14.036], [4.364, 3.748, 6.915], [8.716, 5.068, 10.737], [1.47, 5.154, 13.012], [2.082, 4.79, 7.566], [4.171, 7.804, 8.524], [0.012, 1.104, 7.237], [2.684, 1.364, 12.792], [4.382, 6.175, 8.243], [0.307, 8.926, 6.246], [2.952, 1.602, 7.72], [9.863, 0.408, 12.726], [8.218, 8.307, 14.059], [9.418, 5.591, 16.691], [2.494, 6.376, 13.199], [5.263, 8.869, 7.888], [1.305, 9.917, 14.55], [1.452, 9.55, 12.044], [6.665, 4.502, 9.036], [2.685, 0.084, 11.793], [1.794, 2.935, 9.459], [0.81, 10.486, 6.349], [0.352, 9.698, 13.281], [8.231, 9.89, 6.483], [5.951, 3.054, 15.812], [7.566, 8.1, 10.992], [0.494, 2.309, 13.98], [9.858, 8.512, 13.82], [0.596, 0.721, 8.736], [4.897, 8.629, 11.4], [10.14, 2.846, 11.421], [3.448, 6.298, 5.875], [4.139, 8.991, 5.584], [6.381, 9.233, 10.952], [9.836, 2.036, 12.817], [7.224, 2.229, 10.64], [2.056, 1.378, 9.054], [7.765, 6.988, 14.902], [8.943, 8.312, 10.125], [7.392, 3.81, 16.098], [6.829, 6.751, 10.425], [5.679, 3.378, 14.218], [10.177, 4.314, 10.672], [8.42, 2.568, 13.366], [1.498, 8.148, 5.455], [10.365, 4.466, 9.042], [0.282, 6.132, 17.369], [6.758, 9.815, 5.824], [2.825, 8.132, 7.665], [6.14, 3.229, 9.97], [8.307, 6.558, 8.335], [2.994, 7.885, 6.058], [4.065, 8.109, 10.097], [2.73, 0.566, 10.253], [2.148, 2.325, 13.993], [8.932, 0.849, 6.874], [7.876, 7.87, 12.531], [9.318, 9.075, 5.557], [3.603, 5.219, 7.135], [0.397, 2.699, 7.127], [4.455, 2.186, 7.522], [5.073, 0.924, 6.685], [2.487, 3.858, 13.426], [0.867, 5.083, 11.483], [5.297, 2.321, 8.921], [10.45, 8.149, 7.664], [1.056, 3.74, 8.236], [4.163, 9.953, 12.047], [9.045, 8.014, 8.494], [8.076, 9.159, 7.916], [2.066, 5.763, 24.485], [2.099, 9.859, 20.84], [9.061, 5.763, 24.482], [9.047, 8.739, 19.005], [3.859, 7.565, 18.761], [3.713, 6.072, 20.408], [9.192, 7.122, 20.235], [7.294, 0.92, 20.365], [9.054, 2.954, 24.541], [2.06, 0.512, 24.491], [0.312, 1.804, 24.119], [0.316, 0.551, 22.536], [7.401, 10.393, 16.581], [9.068, 9.642, 23.022], [9.066, 0.514, 24.493], [0.312, 3.277, 22.733], [3.813, 7.053, 24.118], [6.982, 2.171, 18.732], [5.565, 7.159, 20.609], [5.563, 8.203, 24.545], [7.336, 6.021, 20.379], [5.559, 0.512, 24.478], [2.13, 8.747, 19.055], [7.321, 0.546, 22.535], [2.064, 4.39, 23.014], [0.486, 5.008, 18.588], [2.057, 4.76, 20.96], [1.943, 1.934, 20.36], [5.474, 3.457, 19.168], [5.681, 9.912, 20.872], [9.059, 4.388, 23.016], [7.299, 5.799, 22.535], [0.32, 5.784, 20.486], [3.657, 0.984, 20.48], [0.619, 2.302, 17.649], [5.556, 4.392, 23.018], [2.066, 2.955, 24.542], [9.044, 4.692, 20.859], [2.063, 8.205, 24.544], [8.952, 9.205, 16.989], [3.86, 10.077, 19.021], [5.416, 1.987, 20.657], [7.318, 8.523, 22.733], [9.156, 1.876, 20.164], [5.559, 5.761, 24.496], [9.028, 9.869, 20.82], [3.801, 0.544, 22.53], [0.35, 10.006, 18.892], [5.564, 9.634, 23.014], [5.556, 2.953, 24.542], [1.885, 7.197, 20.329], [3.814, 8.519, 22.725], [7.336, 10.063, 18.823], [3.808, 1.803, 24.111], [4.062, 0.42, 17.094], [3.81, 3.267, 22.717], [5.601, 4.64, 20.886], [7.313, 7.052, 24.12], [0.316, 8.523, 22.723], [0.318, 5.8, 22.53], [7.306, 3.273, 22.723], [0.304, 0.817, 20.465], [0.316, 7.056, 24.113], [2.065, 9.641, 23.016], [3.818, 5.796, 22.534], [5.564, 8.706, 19.26], [2.515, 9.608, 16.966], [5.767, 1.41, 16.021], [7.309, 1.806, 24.114], [9.068, 8.203, 24.545], [8.67, 1.37, 16.553], [3.866, 4.778, 18.939], [8.7, 4.846, 14.463], [6.351, 1.737, 12.573], [1.641, 6.0, 16.479], [2.414, 3.704, 17.458], [2.724, 1.976, 15.471], [5.474, 9.489, 17.083], [7.0, 4.868, 18.742], [0.348, 7.6, 18.11], [4.599, 6.423, 15.281], [5.316, 3.683, 11.322], [2.743, 7.643, 15.252], [6.336, 6.174, 16.791], [7.202, 7.518, 18.682], [7.509, 9.652, 14.633], [0.3, 0.356, 16.511], [3.953, 1.971, 18.407], [5.024, 3.858, 16.873], [8.966, 3.268, 18.111], [4.987, 7.516, 12.514], [4.678, 5.364, 13.051]]}, "structure_after_r2SCAN": {"cell_angstrom": [10.5, 10.5, 30.0], "elements": "Si Si O O O Si O Si Si O O Si O O Si O O O O O O Si O O Si Si Si Si O O O Si O O O O Si O Si O O O O O Si O O O Si O O Si O Si O O Si O O O Si O Si O O O O O Si O Si O O O O Hf O Hf O Hf O O Hf O Hf Hf O O Hf O O O Hf O Hf O Hf O O O Hf O Hf O Hf Hf O Hf O O O O O O O O O O O O Hf O O O O Hf Hf O O Hf O O O Hf Hf Hf O Hf O O Hf O O O La La O La O O O O O O La La O O La O O La O La", "tags": "01101100010001111011011010111101100111011111110010010011101000001100010021211111222212222112121221111122111221211121212122121212122221222111221111111111111111111111", "positions_angstrom": [[5.265, 9.789, 6.51], [7.638, 5.687, 9.555], [0.164, 5.245, 13.837], [4.364, 3.748, 6.915], [8.702, 5.176, 10.736], [1.406, 5.377, 12.88], [2.082, 4.79, 7.566], [4.171, 7.804, 8.524], [0.012, 1.104, 7.237], [2.688, 1.553, 12.638], [4.382, 6.175, 8.243], [0.307, 8.926, 6.246], [2.952, 1.602, 7.72], [9.768, 0.729, 12.677], [8.08, 8.762, 13.922], [9.424, 6.115, 16.344], [2.386, 6.624, 13.059], [5.263, 8.869, 7.888], [1.288, 10.188, 14.344], [1.299, 9.792, 11.874], [6.665, 4.502, 9.036], [2.642, 0.205, 11.736], [1.801, 2.935, 9.451], [0.81, 10.486, 6.349], [0.255, 9.991, 13.143], [8.231, 9.89, 6.483], [5.998, 3.556, 15.594], [7.503, 8.176, 10.929], [0.559, 2.473, 13.962], [9.725, 8.866, 13.704], [0.596, 0.721, 8.736], [4.861, 8.74, 11.362], [10.233, 3.041, 11.417], [3.448, 6.298, 5.875], [4.139, 8.991, 5.584], [6.326, 9.318, 10.845], [9.85, 2.349, 12.835], [7.238, 2.276, 10.653], [2.056, 1.378, 9.054], [7.594, 7.6, 14.924], [8.915, 8.338, 10.11], [7.402, 4.36, 15.851], [6.78, 6.8, 10.392], [5.74, 3.819, 13.997], [10.182, 4.473, 10.651], [8.478, 2.984, 13.354], [1.498, 8.148, 5.455], [10.365, 4.466, 9.042], [0.263, 6.664, 17.044], [6.758, 9.815, 5.824], [2.825, 8.132, 7.665], [6.131, 3.233, 9.97], [8.307, 6.558, 8.335], [2.994, 7.885, 6.058], [4.026, 8.146, 10.086], [2.825, 0.577, 10.183], [2.191, 2.543, 13.827], [8.932, 0.849, 6.874], [7.822, 7.997, 12.481], [9.318, 9.075, 5.557], [3.603, 5.219, 7.135], [0.397, 2.699, 7.127], [4.455, 2.186, 7.522], [5.073, 0.924, 6.685], [2.453, 4.074, 13.247], [0.881, 5.334, 11.325], [5.297, 2.321, 8.921], [10.45, 8.149, 7.664], [1.056, 3.74, 8.236], [4.045, 9.968, 12.089], [9.045, 8.014, 8.494], [8.076, 9.159, 7.916], [2.05, 6.397, 24.15], [2.08, 10.476, 20.508], [9.046, 6.397, 24.147], [9.04, 9.3, 18.697], [3.876, 8.117, 18.422], [3.714, 6.658, 20.076], [9.196, 7.734, 19.952], [7.295, 1.507, 20.041], [9.039, 3.587, 24.206], [2.045, 1.146, 24.156], [0.297, 2.438, 23.784], [0.301, 1.185, 22.201], [7.381, 10.915, 16.328], [9.053, 10.276, 22.687], [9.051, 1.148, 24.158], [0.296, 3.911, 22.398], [3.798, 7.686, 23.783], [6.961, 2.725, 18.407], [5.546, 7.768, 20.308], [5.548, 8.836, 24.21], [7.339, 6.619, 20.065], [5.544, 1.146, 24.143], [2.129, 9.329, 18.728], [7.306, 1.179, 22.2], [2.049, 5.024, 22.679], [0.467, 5.549, 18.273], [2.051, 5.366, 20.617], [1.943, 2.54, 20.04], [5.47, 4.015, 18.882], [5.673, 10.527, 20.54], [9.044, 5.022, 22.681], [7.284, 6.433, 22.2], [0.318, 6.391, 20.152], [3.653, 1.572, 20.149], [0.627, 2.804, 17.391], [5.541, 5.026, 22.683], [2.05, 3.589, 24.207], [9.034, 5.304, 20.525], [2.048, 8.839, 24.208], [8.934, 9.728, 16.651], [3.852, 10.63, 18.719], [5.415, 2.587, 20.37], [7.303, 9.157, 22.398], [9.148, 2.466, 19.84], [5.543, 6.394, 24.161], [9.002, 10.476, 20.484], [3.786, 1.177, 22.195], [0.334, 10.55, 18.579], [5.549, 10.268, 22.679], [5.541, 3.587, 24.207], [1.885, 7.79, 19.992], [3.799, 9.153, 22.39], [7.325, 10.632, 18.488], [3.793, 2.437, 23.776], [4.027, 0.953, 16.783], [3.795, 3.901, 22.382], [5.568, 5.256, 20.566], [7.297, 7.686, 23.784], [0.301, 9.157, 22.388], [0.303, 6.434, 22.196], [7.291, 3.907, 22.388], [0.31, 1.421, 20.122], [0.301, 7.69, 23.778], [2.05, 10.275, 22.681], [3.802, 6.43, 22.199], [5.554, 9.288, 18.959], [2.502, 10.11, 16.7], [5.813, 1.912, 15.728], [7.294, 2.44, 23.779], [9.053, 8.836, 24.21], [8.652, 1.878, 16.264], [3.885, 5.365, 18.596], [8.548, 5.48, 14.184], [6.501, 1.909, 12.69], [1.622, 6.502, 16.165], [2.388, 4.226, 17.22], [2.854, 2.231, 15.273], [5.444, 10.008, 16.758], [6.997, 5.417, 18.468], [0.314, 8.128, 17.789], [4.509, 6.708, 15.047], [5.279, 3.751, 11.254], [2.787, 8.088, 14.958], [6.138, 6.698, 16.618], [7.204, 8.092, 18.42], [7.39, 10.204, 14.248], [0.278, 0.849, 16.235], [3.948, 2.509, 18.122], [5.028, 4.322, 16.622], [8.969, 3.839, 17.793], [5.051, 7.659, 12.483], [4.565, 5.513, 12.813]]}, "run_times": ["melt and quench of 2 cells with the learned potential PET-MAD, 64 runs (164 atoms): 2,375 to 5,383 s each on 4 vCPUs (AMD EPYC, Intel Xeon).", "r²SCAN relaxation, 128 runs (164 atoms): 133 to 978 s each on 16 vCPUs (AMD EPYC, Intel Xeon).", "HSE06 single point, 4 runs (164 atoms): 462 to 799 s each on 16 vCPUs (AMD EPYC, Intel Xeon)."]}